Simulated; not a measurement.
{"formula": "Ag3BiF8", "space_group": "P2", "property": "Bader charges", "method": {"name": "r²SCAN, with Bader's analysis of the density", "program": "our DFT code", "known_error": "In our tests on over 100 crystals, our DFT code's and VASP's mean charges of an element differed by 0.01 e in the median, and by about 0.3 e at most, in perchlorates, where our DFT code's match a calculation with all the electrons."}, "notes": ["Sites are numbered by element in the order of the structure's list, and are given only where an element's atoms differ by 0.05 e or more.", "A Bader charge is not an oxidation state: in a salt it's usually smaller, and in an alloy it also counts how the atoms share the space.", "Our own script averages the atoms' charges, and gives any maximum of the density on a bond between two like atoms of a non-metal or metalloid to those atoms.", "Electrons between the atoms, as in an electride, count as an atom's unless the density has a maximum there.", "The values leave out spin–orbit coupling.", "The remaining notes are on the crystal's structure and ground state.", "Without a U, r²SCAN can turn an insulating oxide or halide with moments into a metal.", "r²SCAN can give a metal moments that are too large, or that the real one lacks, and can choose the wrong order."], "values": {"mean_charges_e": {"Ag": 1.12, "Bi": 2.23, "F": -0.7}, "charges_of_unlike_sites_e": {"Ag1": 0.99, "Ag2": 1.19, "Ag3": 1.19, "F1": -0.72, "F2": -0.63, "F3": -0.71, "F4": -0.73}, "mean_basin_volumes_Å3": {"Ag": 18.3, "Bi": 18.7, "F": 15.9}}, "structure": {"cell": {"a": 5.564, "b": 7.062, "c": 6.303, "beta": 116}, "sites": [["Ag", "1a", 0, 0, 0], ["Ag", "1b", 0, 0.2503, 0.5], ["Ag", "1c", 0.5, 0.4784, 0], ["Bi", "1b", 0, 0.7447, 0.5], ["F", "2e", 0.1918, 0.9987, 0.3849], ["F", "2e", 0.2078, 0.2547, 0.8721], ["F", "2e", 0.2092, 0.7069, 0.9006], ["F", "2e", 0.2695, 0.5131, 0.5404]], "relaxed_in": "r²SCAN", "starting_structure": "a calculated one from the Alexandria database"}, "ground_state": {"method": "r²SCAN", "program": "our DFT code", "energy_above_hull_meV_per_atom": 123, "magnetic_order": "ferromagnetic"}, "notes_on_the_results": {"notes": ["The basins leave out 10% of the cell, where the density is under 0.001 electrons per bohr³.", "The remaining notes are on the crystal's structure and ground state.", "The crystal's relaxation began in space group C222 with 12 atoms in the primitive cell, and didn't keep that symmetry."]}, "run_times": {"this_property": ["Our DFT code, r²SCAN single point with Bader charges (24 atoms, 270 k-points, spin-polarised): 3.3 min on 16 vCPUs (AMD EPYC)."]}}